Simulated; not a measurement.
{"title": "Hydrogen abstraction by a radical, on α-cristobalite SiO₂(101) with 4.9 single silanols per nm²: first SiH(NMe₂)₃ binds at O–H and loses NMe₂ as HNMe₂; and in this step the radical O takes a hydrogen from the grafted group's NMe₂", "sort": "hydrogen abstraction by a radical", "process": "Steps of this sort occur in a plasma's half-cycle of atomic layer deposition. These molecules and this surface are one of many combinations that were calculated for comparison, and need not be a working process.", "equation": "O–SiH(NMe₂)₂* + O → O–SiH(NMe₂)(NMeCH₂)* + OH", "notation": "A star marks what is bound to the surface. The atoms before a grafted atom count the surface's hydrogens that its ligands have taken, and it may be bonded to more. NMe₂ is dimethylamido.", "surface": "α-cristobalite SiO₂(101) with 4.9 single silanols per nm², carrying the product of O–H* + SiH(NMe₂)₃ → O–SiH(NMe₂)₂* + HNMe₂. Its Si atom is bonded to one O of the face's own", "molecules": ["SiH(NMe₂)₃, tris(dimethylamino)silane (3DMAS)", "O, oxygen atom"], "series": [{"series": "on α-cristobalite SiO₂(101) with 4.9 single silanols per nm²: first a precursor of Si binds at O–H and loses NMe₂ as HNMe₂; and in this step the radical O takes a hydrogen from the grafted group's NMe₂", "what_changes": "the rest of the precursor", "here": "SiH(NMe₂)₃"}, {"series": "on α-cristobalite SiO₂(101) with 4.9 single silanols per nm²: first SiH(NMe₂)₃ binds at O–H and loses NMe₂ as HNMe₂; and in this step the radical R takes a hydrogen from the grafted group's NMe₂", "what_changes": "the radical R", "here": "O"}], "method": {"slab": "The slab was cut from the bulk crystal, with two sheets of tetrahedra. Its lowest layers are held at the bulk's places, and their cut bonds are capped with H. Its top was annealed with the learned potential PET-MAD-S 1.6, and r²SCAN+rVV10 then chose among several forms. The cell has r²SCAN+rVV10's own lattice constants. For this record DFT relaxed all but the 40 held atoms of the slab's 131 (Si₃₃C₄H₂₈N₂O₆₄), in a periodic cell of 12.86 by 12.86 Å at 99° (1.63 nm²) that is 27.5 Å high.", "dft": "Plane-wave PAW DFT in our DFT code, with a cutoff of 540 eV (around which the plane waves fade out), the Γ point alone, Gaussian smearing of 0.01 eV and a dipole correction. Each gas is one molecule in a box, at the same cutoff. Structures were converged on r²SCAN+rVV10's own forces, to 0.03 eV/Å unless a doubt says otherwise, by our optimiser, in which a learned potential only chooses the next point. Each energy is then a single point with a search for lower electronic states, magnetic ones included. The values in HSE06-D3(BJ), rev-vdW-DF2, RPBE and ωB97M-V are such single points on r²SCAN+rVV10's structures, and not those methods' own minima or saddles. RPBE has no dispersion term, so can put a state that dispersion binds, as it does a large adsorbed molecule, far too high.", "search": "The radical was set down by rule at the 2 most open sites, and the path was sought in DFT from there. A wider search, with a learned potential, gave no path that DFT followed without other bonds changing. Another path, or another reaction altogether, may exist.", "zero_point_terms": "They are harmonic, from the vibrations of 6 atoms at and around the reacting bonds, with all the others held. Each is for r²SCAN+rVV10's own states, and needn't suit a method whose value is between others.", "warnings": "The optimiser's points go through the program's interface for dynamics, which can warn of a trajectory's energy whenever the search jumps to an unrelated structure. A real change of electronic state at a given structure shows against its single point, and is then listed as a doubt."}, "known_errors": ["This sort of step hasn't been checked against measurements. Where 17 of our saddles' energies from the gas were set against experiments, mostly for small molecules on silicon and metals, r²SCAN+rVV10 was off by 0.38 eV on average (70% of their mean size), and too low in 16. On the same structures the error was 0.30 eV (55%) in rev-vdW-DF2, 0.28 eV (51%) in RPBE.", "On our structures, mostly of non-metals, VASP's single points repeated 133 of r²SCAN+rVV10's barriers to 0.008 eV on average (1% of their mean size), and 159 reaction energies to 0.012 eV (1%). A finer k-mesh moved such values by under 0.01 eV on average (under 1%), and by 0.17 eV at most.", "Energies are electronic ones, extrapolated to no smearing, with no zero-point, thermal or entropy terms and no spin–orbit coupling. They hold for this slab and coverage, and the slab's size wasn't varied for this case."], "reacting_bonds": {"where_the_product's_search_began": "from a CH₃ bonded to one N", "bonds_to_form": ["O132–H119"], "bonds_to_break": ["C114–H119"]}, "outcome": "No path for this step was found, so the barrier is unknown. One search ended thus: “It reacted in another way first.” The surface after the step is the product that the potential put first, relaxed by DFT. The lowest product found is another.", "values": [{"quantity": "barrier", "definition": "No path was found.", "eV": null}, {"quantity": "reaction energy", "definition": "The energy of the products apart less that of the reactants apart. It's negative where the step releases energy.", "eV": {"r²SCAN+rVV10": -0.62, "HSE06-D3(BJ)": -0.51, "rev-vdW-DF2": -0.65, "RPBE": -0.72, "ωB97M-V": -0.43}, "agreement": "The slab's 4 methods with dispersion agree on the sign, and span 0.22 eV, or 35% of r²SCAN+rVV10's value. RPBE, without dispersion, has the same sign as r²SCAN+rVV10.", "zero_point_term_to_add_eV": {"r²SCAN+rVV10": -0.13}}, {"quantity": "reaction energy to the lowest product found", "definition": "The same equation's energy, to the lowest product of a separate search over sites and conformers, which a learned potential proposed and DFT relaxed. No path to that product was calculated. This case's series take this value. Its route or site, before it relaxed: from a CH₃ bonded to one N. In it C116 is bonded to H121, H120 and N115.", "eV": {"r²SCAN+rVV10": -0.67, "HSE06-D3(BJ)": -0.54, "rev-vdW-DF2": -0.72, "RPBE": -0.77, "ωB97M-V": -0.46}, "agreement": "The slab's 4 methods with dispersion agree on the sign, and span 0.26 eV, or 39% of r²SCAN+rVV10's value. RPBE, without dispersion, has the same sign as r²SCAN+rVV10."}], "states": {"about": "All of these are r²SCAN+rVV10's, unless a key names another method. An atom's number is its place in the cell, and a bonded neighbour is any atom within about 1.3 times the sum of the covalent radii, which at a saddle can be a mere contact. Stiff vibrations are the harmonic ones above 1300 cm⁻¹, of the atoms around the reacting bonds alone. Atoms' moments are Hirshfeld's. A slab's gap and edges are those of the whole thin slab at its k-points, surface states and underside included, so they aren't the material's own. Where a molecule has no bound empty level, its LUMO is a state of its box. The dipole is the whole cell's, and is positive where its positive end is on top.", "in_order": [{"state": "the surface before the step", "is": "a minimum", "lengths_Å": {"C114–H119": 1.1}, "stiff_vibrations_per_cm": [1458, 1494, 1507, 2982, 3049, 3119], "bonded_neighbours_Å": {"C114": "H117 1.09, H118 1.09, H119 1.10, N115 1.47", "H119": "C114 1.10"}, "bader_charges_e": {"C114": 0.33, "H119": -0.01}, "gap_eV": {"r²SCAN+rVV10": 4.43, "HSE06-D3(BJ)": 5.27}, "band_edges_from_the_vacuum_eV": {"r²SCAN+rVV10": {"highest_filled": -5.44, "lowest_empty": -1.01}, "HSE06-D3(BJ)": {"highest_filled": -6.13, "lowest_empty": -0.86}}, "dipole_e_Å": 0.44}, {"state": "the arriving gas", "is": "an atom of O", "bonded_neighbours_Å": {"O132": "none"}, "bader_charges_e": {"O132": 0.0}, "moments_muB": {"molecule": 2.0, "O132": 2.0}}, {"state": "the surface after the step", "is": "a minimum", "stiff_vibrations_per_cm": [1312, 1480, 3093, 3210], "bonded_neighbours_Å": {"C114": "H118 1.08, H117 1.09, N115 1.38"}, "bader_charges_e": {"C114": 0.33}, "moments_muB": {"cell": 1.0, "C114": 0.5, "N115": 0.21}, "gap_eV": {"r²SCAN+rVV10": 2.03, "HSE06-D3(BJ)": 2.83}, "band_edges_from_the_vacuum_eV": {"r²SCAN+rVV10": {"highest_filled": -4.06, "lowest_empty": -2.03}, "HSE06-D3(BJ)": {"highest_filled": -4.59, "lowest_empty": -1.77}}, "dipole_e_Å": 0.32}, {"state": "the leaving gas", "is": "a molecule of HO", "lengths_Å": {"O132–H119": 0.97}, "stiff_vibrations_per_cm": [3715], "bonded_neighbours_Å": {"H119": "O132 0.97", "O132": "H119 0.97"}, "bader_charges_e": {"H119": 0.56, "O132": -0.56}, "moments_muB": {"molecule": 1.0, "O132": 0.96}, "homo_lumo_gap_eV": {"r²SCAN+rVV10": 2.34, "HSE06-D3(BJ)": 4.1}}]}, "structures": {"about": "Positions in Å of the reacting groups and the atoms that hold them, with the vacuum along +z. The slab is periodic in its plane, so two bonded atoms may be printed a cell apart. The minima and saddles are r²SCAN+rVV10's.", "the surface before the step": "C114 2.75 9.58 15.77; N115 2.79 11.05 15.83; H117 3.43 9.21 15.00; H118 1.74 9.25 15.51; H119 3.03 9.13 16.73", "the surface after the step": "C114 2.91 14.01 16.25; N115 4.22 13.84 15.89; H117 2.62 14.99 16.62; H118 2.38 13.15 16.64"}, "run_times": ["search for the lowest product with the learned potential PET-MAD and D3(BJ), 2 runs (132 to 141 atoms): 586 to 1,031 s each on 16 vCPUs (AMD EPYC).", "first guesses at the step's saddles with the learned potential PET-MAD and D3(BJ) (141 atoms): 872 s on 16 vCPUs (Intel Xeon).", "relaxations with a learned potential, and not DFT (131 atoms): 68 s on one shared H100.", "checks of the proposed structures with the learned potential PET-MAD and D3(BJ) (141 atoms): 73 s on 8 vCPUs (AMD EPYC).", "r²SCAN+rVV10 relaxation in our DFT code, with the learned potential PET-MAD choosing the steps, 15 runs (112 to 131 atoms): 32 to 559 s each on 16 vCPUs (AMD EPYC).", "r²SCAN+rVV10 single point in our DFT code, with a search for lower electronic states, 15 runs (112 to 131 atoms): 43 to 187 s each on 16 vCPUs (AMD EPYC, Intel Xeon).", "r²SCAN+rVV10 relaxation of a molecule in our DFT code, with the learned potential PET-MAD choosing the steps, 3 runs (1 to 29 atoms): 26 to 62 s each on 8 vCPUs (AMD EPYC).", "r²SCAN+rVV10 single point of a molecule in our DFT code, with a search for lower electronic states, 3 runs (1 to 29 atoms): 25 to 59 s each on 8 vCPUs (AMD EPYC).", "r²SCAN+rVV10 search for saddles and their ends in our DFT code, with the learned potential PET-MAD choosing the steps (132 atoms): 5,254 s on 16 vCPUs (AMD EPYC).", "rev-vdW-DF2 single point in our DFT code, with a search for lower electronic states, 5 runs (130 to 131 atoms): 38 to 84 s each on 16 vCPUs (AMD EPYC).", "RPBE single point in our DFT code, with a search for lower electronic states, 5 runs (130 to 131 atoms): 29 to 60 s each on 16 vCPUs (AMD EPYC).", "HSE06-D3(BJ) single point in our DFT code, with a search for lower electronic states, 5 runs (130 to 131 atoms): 14 to 17 s each on one H200.", "ωB97M-V single point in our DFT code, with a search for lower electronic states, 5 runs (130 to 131 atoms): 28 to 34 s each on one H200.", "rev-vdW-DF2 single point of a molecule in our DFT code, with a search for lower electronic states, 2 runs (1 to 2 atoms): 21 to 28 s each on 8 vCPUs (AMD EPYC).", "RPBE single point of a molecule in our DFT code, with a search for lower electronic states, 2 runs (1 to 2 atoms): 9 to 10 s each on 8 vCPUs (AMD EPYC).", "HSE06-D3(BJ) single point of a molecule in our DFT code, with a search for lower electronic states, 2 runs (1 to 2 atoms): 10 to 11 s each on 8 vCPUs (AMD EPYC).", "ωB97M-V single point of a molecule in our DFT code, with a search for lower electronic states, 2 runs (1 to 2 atoms): 20 to 28 s each on 8 vCPUs (AMD EPYC).", "r²SCAN+rVV10 force constants by finite differences in our DFT code, 4 runs (130 to 131 atoms): 270 to 458 s each on 16 vCPUs (AMD EPYC).", "r²SCAN+rVV10 force constants by finite differences in our DFT code, 2 runs (1 to 2 atoms): 32 to 140 s each on 8 vCPUs (AMD EPYC).", "search for the step's paths with the learned potential PET-MAD and D3(BJ) (132 atoms): 8,823 s on 16 vCPUs (AMD EPYC)."]}